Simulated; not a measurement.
{"formula": "SrNiIrZn", "space_group": "R3m", "property": "plasma frequency and Fermi velocity", "method": {"name": "r²SCAN", "program": "The DFT code and BoltzTraP2 26.3.1", "known_error": "In our tests on 28 metals, its plasma frequencies missed the measured ones by 13% in the median and were mostly too high, most of all in the magnets Fe and FeSn, at 1.7 and 2.6 times the measured."}, "notes": ["BoltzTraP2 interpolated the bands from 264 irreducible k-points. The sums over the Fermi surface are at 300 K, without spin–orbit coupling. The plasma frequency is Drude's, unscreened. All electrons are taken to have one mean free path λ, which isn't calculated. Correlations that make electrons heavier are left out."], "values": {"plasma_frequency_eV": 3.66, "rms_fermi_velocity_1e5_m_per_s": 4.44, "resistivity_times_mean_free_path_1e-16_ohm_m2": 17.3, "lowest_plasma_frequency_eV": 2.24, "highest_plasma_frequency_eV": 4.19, "resistivity_times_mean_free_path_along_best_axis_1e-16_ohm_m2": 12.8, "resistivity_times_mean_free_path_along_worst_axis_1e-16_ohm_m2": 55.4}, "structure": {"cell": {"a": 4.231, "c": 15.666}, "sites": [["Sr", "3a", 0, 0, 0], ["Ni", "3a", 0, 0, 0.1891], ["Ir", "3a", 0, 0, 0.5087], ["Zn", "3a", 0, 0, 0.8093]], "relaxed_in": "r²SCAN", "starting_structure": "a calculated one from the Alexandria database"}, "ground_state": {"method": "r²SCAN", "program": "dft", "energy_above_hull_meV_per_atom": 41, "magnetic_order": "none"}, "notes_on_the_results": {"notes": ["The plasma frequency is 4.19 eV in the ab plane and 2.24 along c, with a root mean square of 3.66. On their own k-mesh, these sums have 0.53 states per eV and atom at the Fermi level.", "The resistivity times λ is 12.8 × 10⁻¹⁶ Ω m² in the ab plane and 55.4 along c, with a harmonic mean of 17.3."]}, "run_times": {"this_property": ["r²SCAN single point with band energies, 3 runs (4 atoms, 675 k-points): from 16 s (bands at 133 k-points) to 27 s (bands at 320 k-points) on 4 vCPUs (AMD EPYC), summing to 65 s.", "BoltzTraP2, band interpolation and Boltzmann transport, 2 runs (4 atoms, 3 bands): 4 s (133 irreducible k-points) and 4 s (264 irreducible k-points) on 4 vCPUs (Intel Xeon).", "Together these used 4.9 vCPU-minutes."]}}